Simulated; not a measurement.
{"formula": "HfNb2AlC2", "space_group": "P6_3/mmc", "property": "Bader charges", "method": {"name": "r²SCAN, with Bader's analysis of the density", "program": "our DFT code", "known_error": "In our tests on over 100 crystals, our DFT code's and VASP's mean charges of an element differed by 0.01 e in the median, and by about 0.3 e at most, in perchlorates, where our DFT code's match a calculation with all the electrons."}, "notes": ["A Bader charge is not an oxidation state: in a salt it's usually smaller, and in an alloy it also counts how the atoms share the space.", "Our own script averages the atoms' charges, and gives any maximum of the density on a bond between two like atoms of a non-metal or metalloid to those atoms.", "Electrons between the atoms, as in an electride, count as an atom's unless the density has a maximum there.", "The values leave out spin–orbit coupling."], "structure": {"cell": {"a": 3.164, "c": 19.221}, "sites": [["Hf", "2a", 0, 0, 0], ["Nb", "4f", "1/3", "2/3", 0.135], ["Al", "2b", 0, 0, 0.25], ["C", "4f", "1/3", "2/3", 0.5727]], "relaxed_in": "r²SCAN", "starting_structure": "a calculated one, made by putting other elements into a structure from the Materials Project or the Crystallography Open Database and relaxing it with the learned potential PET-OMat"}, "values": {"mean_charges_e": {"Hf": 1.94, "Nb": 1.1, "Al": -0.27, "C": -1.94}, "mean_basin_volumes_Å3": {"Hf": 10.9, "Nb": 14.9, "Al": 18.3, "C": 12.1}}, "ground_state": {"method": "r²SCAN", "program": "our DFT code", "energy_above_hull_meV_per_atom": 0, "magnetic_order": "none"}, "run_times": {"this_property": ["Our DFT code, r²SCAN single point with Bader charges (12 atoms, 768 k-points): 26 s on 4 vCPUs (AMD EPYC)."]}}